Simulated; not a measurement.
{"series": "H that takes the H off one passivated site (at H97, a dangling bond on Ge, backed by three Ge) in a stack of SiO₂ on Ge(001), by that H", "what_changes": "that H", "about": "These values are gathered from the members' own records, and the series may have further members that aren't given here. A pair of members is compared in the methods that have both. The methods disagree on it if two put it in opposite orders, each by more than any stated margin, and it's otherwise too close to tell if one is within that margin. Signs are counted likewise. A percentage is null where the mean size is within the margin. Agreement between methods doesn't show that they're right.", "quantities": [{"quantity": "the barrier from the start, in eV", "methods_and_checks": ["Plane-wave PAW DFT, with waves that fade out about a cutoff of 510 eV and end at 561, the one k-point (¼, ¼, ¼) and 0.01 eV of Gaussian smearing. A learned potential proposed each route, and r²SCAN and HSE06 each relaxed its ends and its elastic band, unless a member's note says otherwise. The other hybrids are single points on HSE06's path, and the other functionals on r²SCAN's. Each member has its own lowest route, so the partner atoms can differ, as well as what the series changes. A route has a start and an end. Each is this route's own local minimum, with the reactants or the products side by side, and their lowest form can lie well under it. A site alone was relaxed once from the clean stack's structure, with no search for lower forms. Against 10 measured activation energies of H₂'s reaction with dangling bonds and of the H's loss, with zero-point terms, HSE06 was 0.35 eV off on average (16% of their size). That missed our marks, but beat predicting no change between like cases. The others' mean misses were: HISS 0.36 eV (17%), r²SCAN 0.39 eV (18%). At the Si and Ge of a channel, its barriers counted from H₂ in the gas were on average 0.33 eV too low (21%), and its energies to free an H atom 0.48 eV too high (18%). Some of the measured barriers count from H₂ dissolved in the oxide, which could move that first error by 0.1 eV (6%) either way. Those are all in Si, SiGe, SiC or SiO₂, and no other material's, passivant's or step's energy was checked. "], "members": [{"member": "H in a bond of the channel, with the charge +1", "note": "The step is Ge–H + H in a bond of the channel → bare Ge + H₂, in a cell of charge +1.", "HSE06": 0.87, "HISS": 0.99, "r²SCAN": 0.88}, {"member": "a proton on an anion", "note": "The step is Ge–H + H on an anion → bare Ge + H₂, in a cell of charge +1. In r²SCAN another route's start, with the reactants placed otherwise, lies 0.44 eV under this one's, so the barrier from there is that much higher.", "HSE06": 0.64, "HISS": 0.78, "r²SCAN": 0.51}], "agreement": {"margin": 0.05, "all methods": {"on_each_member's_sign": {"agree": 2, "disagree": 0}, "on_each_pair's_order": {"agree": 1, "disagree": 0}}, "HISS against HSE06": {"on_each_member's_sign": {"agree": 2, "disagree": 0}, "on_each_pair's_order": {"agree": 1, "disagree": 0}, "mean_difference": 0.13, "mean_absolute_difference_as_percent_of_the_mean_size": 17.2, "mean_absolute_difference_in_changes_between_members_as_percent_of_their_mean_size": 8.7}, "r²SCAN against HSE06": {"on_each_member's_sign": {"agree": 2, "disagree": 0}, "on_each_pair's_order": {"agree": 1, "disagree": 0}, "mean_difference": -0.06, "mean_absolute_difference_as_percent_of_the_mean_size": 9.3, "mean_absolute_difference_in_changes_between_members_as_percent_of_their_mean_size": 60.9}}}, {"quantity": "the reverse barrier, in eV", "methods_and_checks": ["Plane-wave PAW DFT, with waves that fade out about a cutoff of 510 eV and end at 561, the one k-point (¼, ¼, ¼) and 0.01 eV of Gaussian smearing. A learned potential proposed each route, and r²SCAN and HSE06 each relaxed its ends and its elastic band, unless a member's note says otherwise. The other hybrids are single points on HSE06's path, and the other functionals on r²SCAN's. Each member has its own lowest route, so the partner atoms can differ, as well as what the series changes. A route has a start and an end. Each is this route's own local minimum, with the reactants or the products side by side, and their lowest form can lie well under it. A site alone was relaxed once from the clean stack's structure, with no search for lower forms. Against 10 measured activation energies of H₂'s reaction with dangling bonds and of the H's loss, with zero-point terms, HSE06 was 0.35 eV off on average (16% of their size). That missed our marks, but beat predicting no change between like cases. The others' mean misses were: HISS 0.36 eV (17%), r²SCAN 0.39 eV (18%). At the Si and Ge of a channel, its barriers counted from H₂ in the gas were on average 0.33 eV too low (21%), and its energies to free an H atom 0.48 eV too high (18%). Some of the measured barriers count from H₂ dissolved in the oxide, which could move that first error by 0.1 eV (6%) either way. Those are all in Si, SiGe, SiC or SiO₂, and no other material's, passivant's or step's energy was checked. "], "members": [{"member": "H in a bond of the channel, with the charge +1", "note": "The step is Ge–H + H in a bond of the channel → bare Ge + H₂, in a cell of charge +1.", "HSE06": 0.75, "HISS": 0.84, "r²SCAN": 0.7}, {"member": "a proton on an anion", "note": "The step is Ge–H + H on an anion → bare Ge + H₂, in a cell of charge +1. In r²SCAN another route's start, with the reactants placed otherwise, lies 0.44 eV under this one's, so the barrier from there is that much higher.", "HSE06": 0.31, "HISS": 0.38, "r²SCAN": 0.26}], "agreement": {"margin": 0.05, "all methods": {"on_each_member's_sign": {"agree": 2, "disagree": 0}, "on_each_pair's_order": {"agree": 1, "disagree": 0}}, "HISS against HSE06": {"on_each_member's_sign": {"agree": 2, "disagree": 0}, "on_each_pair's_order": {"agree": 1, "disagree": 0}, "mean_difference": 0.08, "mean_absolute_difference_as_percent_of_the_mean_size": 15.1, "mean_absolute_difference_in_changes_between_members_as_percent_of_their_mean_size": 4.5}, "r²SCAN against HSE06": {"on_each_member's_sign": {"agree": 2, "disagree": 0}, "on_each_pair's_order": {"agree": 1, "disagree": 0}, "mean_difference": -0.05, "mean_absolute_difference_as_percent_of_the_mean_size": 9.4, "mean_absolute_difference_in_changes_between_members_as_percent_of_their_mean_size": 0.0}}}, {"quantity": "the reaction energy, in eV", "methods_and_checks": ["Plane-wave PAW DFT, with waves that fade out about a cutoff of 510 eV and end at 561, the one k-point (¼, ¼, ¼) and 0.01 eV of Gaussian smearing. A learned potential proposed each route, and r²SCAN and HSE06 each relaxed its ends and its elastic band, unless a member's note says otherwise. The other hybrids are single points on HSE06's path, and the other functionals on r²SCAN's. Each member has its own lowest route, so the partner atoms can differ, as well as what the series changes. A route has a start and an end. Each is this route's own local minimum, with the reactants or the products side by side, and their lowest form can lie well under it. A site alone was relaxed once from the clean stack's structure, with no search for lower forms. Against 10 measured activation energies of H₂'s reaction with dangling bonds and of the H's loss, with zero-point terms, HSE06 was 0.35 eV off on average (16% of their size). That missed our marks, but beat predicting no change between like cases. The others' mean misses were: HISS 0.36 eV (17%), r²SCAN 0.39 eV (18%). At the Si and Ge of a channel, its barriers counted from H₂ in the gas were on average 0.33 eV too low (21%), and its energies to free an H atom 0.48 eV too high (18%). Some of the measured barriers count from H₂ dissolved in the oxide, which could move that first error by 0.1 eV (6%) either way. Those are all in Si, SiGe, SiC or SiO₂, and no other material's, passivant's or step's energy was checked. "], "members": [{"member": "H in a bond of the channel, with the charge +1", "note": "The step is Ge–H + H in a bond of the channel → bare Ge + H₂, in a cell of charge +1.", "HSE06": 0.12, "HISS": 0.15, "r²SCAN": 0.18}, {"member": "a proton on an anion", "note": "The step is Ge–H + H on an anion → bare Ge + H₂, in a cell of charge +1. In r²SCAN another route's start, with the reactants placed otherwise, lies 0.44 eV under this one's, so the barrier from there is that much higher.", "HSE06": 0.33, "HISS": 0.39, "r²SCAN": 0.25}], "agreement": {"margin": 0.05, "all methods": {"on_each_member's_sign": {"agree": 2, "disagree": 0}, "on_each_pair's_order": {"agree": 1, "disagree": 0}}, "HISS against HSE06": {"on_each_member's_sign": {"agree": 2, "disagree": 0}, "on_each_pair's_order": {"agree": 1, "disagree": 0}, "mean_difference": 0.045, "mean_absolute_difference_as_percent_of_the_mean_size": 20.0, "mean_absolute_difference_in_changes_between_members_as_percent_of_their_mean_size": 14.3}, "r²SCAN against HSE06": {"on_each_member's_sign": {"agree": 2, "disagree": 0}, "on_each_pair's_order": {"agree": 1, "disagree": 0}, "mean_difference": -0.01, "mean_absolute_difference_as_percent_of_the_mean_size": 31.1, "mean_absolute_difference_in_changes_between_members_as_percent_of_their_mean_size": 66.7}}}]}